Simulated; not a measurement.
{"formula": "Sn5Sb4Te", "space_group": "Immm", "property": "optical response and colour of a metal", "method": {"name": "r²SCAN+rVV10", "program": "dft", "known_error": "In our tests on 21 metals, its reflectance near 633 nm missed the measured one by 4 percentage points in the median, but by 19 to 28 in copper, TiN and AuAl₂, and in an earlier test by 38 in VN."}, "notes": ["The spectrum is that of independent particles, without local fields or spin–orbit coupling. The free electrons' damping isn't calculated, but taken as 0.1 eV. The transitions between bands are smeared by 0.1 eV, and their lifetimes, which would smooth peaks and dips, are left out.", "A reflectance is a flat surface's at normal incidence, and the colour is that of its mirror reflection in daylight. They and ε are means over polarisations. The film is free-standing and has that mean ε, and the sunlight is AM1.5G. The sphere is far smaller than the wavelength, and a value for a range is a mean over photon energy.", "The lowest plasmon is taken as the first energy at which ε₁ rises through zero with an ε₂ under 2, or under 5 if that zero is sharp. The strongest peak of energy loss can lie far higher. Over 8 eV ε₁ often grazes zero, so the plasmon can be many eV wide, and another zero could have counted. Its energy hasn't been tested against measurement."], "structure": {"cell": {"a": 4.31, "b": 6.112, "c": 21.938}, "sites": [["Sn", "2a", 0, 0, 0], ["Sn", "4i", 0, 0, 0.1979], ["Sn", "4i", 0, 0, 0.3948], ["Sb", "4j", 0.5, 0, 0.0986], ["Sb", "4j", 0.5, 0, 0.2978], ["Te", "2d", 0.5, 0, 0.5]], "relaxed_in": "r²SCAN+rVV10", "starting_structure": "a calculated one from the Alexandria database"}, "values": {"unscreened_plasma_energy_of_free_electrons_eV": 7.65, "least_unscreened_plasma_energy_over_polarisations_eV": 7.29, "polarisation_of_plasmon_and_onset": "none, as they are those of the mean ε", "lowest_plasmon_eV": 14.81, "interband_onset_eV": null, "reflectance_percent": {"450 nm": 82, "550 nm": 79, "633 nm": 77, "650 nm": 77}, "permittivity_at_633_nm": {"ε1": -25, "ε2": 28}, "interband_ε2": {"0.5 eV": 49, "0.75 eV": 27, "1 eV": 40, "1.25 eV": 51, "1.5 eV": 41, "2 eV": 27, "3 eV": 7.5, "5 eV": 2.7}, "plasmonic_quality_−ε1/ε2_at_633_nm": 0.89, "colour_CIELAB": {"L*": 91, "a*": 0, "b*": -2, "C*": 2}, "sunlight_absorbed_by_an_opaque_piece_percent": 20, "daylight_through_a_10_nm_film_percent": 13, "width_of_hyperbolic_range_eV": 0.0, "absorption_of_a_small_sphere_in_water_um2_per_um3": {"400 to 700 nm": 6.9, "700 to 1350 nm": 2.4}, "mean_interband_ε2_from_800_to_2500_nm": 40}, "ground_state": {"method": "r²SCAN+rVV10", "program": "dft", "energy_above_hull_meV_per_atom": 18, "magnetic_order": "none"}, "notes_on_the_results": {"notes": ["The free electrons' plasma energy is 7.65 eV (7.9 along a, 7.3 along b and 7.7 along c). With the transitions between bands, the lowest plasmon lies at 14.81 eV, where the mean ε₁ rises through zero and ε₂, with the free electrons' part, is 0.23.", "Up to 8 eV, the mean ε₂ of the transitions between bands has local peaks of 52 at 1.2 eV and 6.5 at 6.0 eV. It is already over 1 at 0.3 eV, the lowest energy that is looked at, so no onset is given. A clear window, in which it stays under 1 just above the plasmon, is looked for only where the plasmon lies under 5 eV.", "Between 0.5 and 5 eV, a small sphere of it in water absorbs with its most prominent peak at 4.63 eV, where its cross-section for each volume is 284 μm² per μm³ and ε is −3.2 + 1.6i for the polarisation that absorbs most. The sphere's plasmon needs ε₁ near −3.5 and a small ε₂."]}, "run_times": {"this_property": ["r²SCAN+rVV10 single point with independent-particle optics (10 atoms, 240 k-points, 120-point k-mesh for the optics, 154 bands, k·p interpolation between the k-points): 54 s on 16 vCPUs (AMD EPYC)."]}}